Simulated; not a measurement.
{"formula": "MgNiGe", "space_group": "Pnma", "property": "surface energy and work function", "of": {"face": "(1 0 0)", "termination": "half a plane of Mg, with Ni at 0.97 Å, Ge at 1.33 Å, Ge at 1.85 Å, Ni at 2.21 Å, 2 Mg at 3.20 Å and Ni at 4.19 Å beneath it as cut"}, "method": {"name": "r²SCAN on a slab", "program": "dft", "known_error": "In our r²SCAN tests, work functions were 0.2 eV too low on average and up to 0.7 (37 faces of 16 crystals), and five elements' mean surface energies within 21% of measurement; compounds' are untested."}, "notes": ["The slab has no spin, so any moment that Ni would take up at the face is left out.", "The surface stress is rough: in our test on one face of a metal, it went from 0.8 to 1.9 N/m with the mesh and the thickness.", "The cut leaves half of one plane on each side, and a face that ends in a whole plane can have very different values.", "The cut breaks 21.6 Mg–Ge (2.78 to 2.83 Å), 21.6 Mg–Ni (2.72 to 3.17 Å), 14.4 Mg–Mg (3.29 to 3.33 Å) and 7.2 Ni–Ge (2.38 Å) bonds per nm², for the two new faces together.", "The slab is bare and stoichiometric. A learned potential (PET-OMat) chose its cut and starting positions, from which r²SCAN relaxed it. A reconstruction may have been missed, and no other thickness was tried."], "values": {"surface_energy_J_per_m2": 1.19, "work_function_eV": 3.29, "tensile_surface_stress_averaged_over_directions_N_per_m": 1.7, "outer_atoms_move_out_from_slab_middle_A": {"Mg": -0.25}}, "structure": {"cell": {"a": 6.45, "b": 4.044, "c": 6.878}, "sites": [["Mg", "4c", 0.0036, 0.25, 0.1886], ["Ni", "4c", 0.3464, 0.25, 0.9444], ["Ge", "4c", 0.2094, 0.25, 0.6175]], "relaxed_in": "r²SCAN", "starting_structure": "a measured one from the Crystallography Open Database", "slab": {"atoms": 24, "thickness_A": 12.9, "surface_cell": {"a": 4.04, "b": 6.88, "gamma": 90.0}}}, "ground_state": {"method": "r²SCAN", "program": "dft", "energy_above_hull_meV_per_atom": 0, "magnetic_order": "none"}, "notes_on_the_results": {"notes": ["Another cut of this face gives 1.35 J/m², as the mean of its two sides."]}, "run_times": {"this_property": ["The learned potential PET-OMat, first guess at the structure, which DFT may not use (12 atoms): 8 s on 4 vCPUs (AMD EPYC).", "The learned potential PET-OMat, screening and relaxations of candidate slabs, 3 runs (at most 112 atoms): from 49 s (1 face) to 4.7 min (14 faces) on 16 vCPUs (AMD EPYC), summing to 6.4 min.", "r²SCAN relaxation in a fixed cell, 4 runs (cell with vacuum): from 22 s (24 atoms, 54 k-points, 4 steps) to 44 s (36 atoms, 36 k-points, 4 steps) on 16 vCPUs (AMD EPYC), summing to 2.3 min.", "r²SCAN single point, 7 runs: from 13 s (12 atoms, 1,232 k-points) to 68 s (36 atoms, 84 k-points, cell with vacuum) on 16 vCPUs, summing to 4.1 min.", "Together these used 3.4 vCPU-hours.", "These runs were for 4 cuts of its faces together."]}}